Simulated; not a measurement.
{"formula": "NaBi2USe6", "space_group": "R3", "property": "electric field gradients and quadrupole couplings", "method": {"name": "r²SCAN+rVV10", "program": "dft", "known_error": "In our tests on 74 crystals, none a known magnet or with a U, 83 quadrupole couplings lay typically 10% from the measured ones, but small ones can be far off, and in four salts with nearly degenerate d orbitals Fe's Mössbauer splittings were mostly 1.6 to 3 times too large."}, "notes": ["The gradients are for atoms at rest. Vzz is the tensor's principal value of largest size. A coupling is the size of eQVzz/h, for the isotope's tabulated quadrupole moment Q (Stone, IAEA, INDC(NDS)-0833, 2021, and for Bi arXiv:2503.19488). A site's number counts its element's sites in the structure's order. The gradients are calculated with harder PAW data than usual, which can change the gradients at elements other than Bi by about a tenth.", "Spin–orbit coupling is left out, which can move the gradients at and beside Bi and U. In our tests it moved some heavy elements' by next to nothing, and Bi's in Bi₂Se₃ by over half.", "The gradients are those of the magnetic state, whose order, uneven filling of the orbitals or slight distortion can give a site a gradient or an asymmetry that the structure's symmetry forbids. Where it makes a site's atoms differ, the largest is given. An NQR line leaves out the hyperfine field of that order, which would split it.", "The remaining notes are on the crystal's structure and ground state.", "A partly filled 5f shell has several states in r²SCAN, and a calculation can end in one that is up to 0.1 eV per atom above the lowest, with another gap and another ranking of the magnetic orders.", "The ground state's moments on uranium are the spins alone, without the orbital moments that spin–orbit coupling brings. The real moments on uranium, and their order, may be quite different, or they may vanish.", "r²SCAN puts the filled 5f levels of uranium too high and the empty ones too low, so the real gap may be much wider than r²SCAN's.", "The ground state's two gaps alone don't show whether spin–orbit coupling has inverted the bands.", "With spin–orbit coupling a gap in r²SCAN+rVV10 is usually too narrow, unless the bands are inverted, so it needn't be nearer the real one than the gap without.", "r²SCAN+rVV10 can choose the wrong magnetic order, or give one to a crystal that really has none."], "caution": "The crystal's structure or ground state is in some doubt; see the notes after the results.", "values": {"sites": {"Na": {"Vzz_1e21_V_per_m2": 0.198, "asymmetry": 0.0, "isotope": "23Na", "quadrupole_coupling_size_MHz": 0.499, "highest_NQR_line_MHz": 0.25}, "Bi1": {"Vzz_1e21_V_per_m2": -7.33, "asymmetry": 0.0, "Vzz_axis": "along c", "isotope": "209Bi", "quadrupole_coupling_size_MHz": 74.8, "highest_NQR_line_MHz": 12.5}, "Bi2": {"Vzz_1e21_V_per_m2": 1.99, "asymmetry": 0.0, "Vzz_axis": "along c", "isotope": "209Bi", "quadrupole_coupling_size_MHz": 20.4, "highest_NQR_line_MHz": 3.39}, "U": {"Vzz_1e21_V_per_m2": null}, "Se1": {"Vzz_1e21_V_per_m2": 18.5, "asymmetry": 0.37}, "Se2": {"Vzz_1e21_V_per_m2": 15.8, "asymmetry": 0.7}}}, "structure": {"cell": {"a": 7.245, "c": 19.407}, "sites": [["Na", "3a", 0, 0, 0], ["Bi", "3a", 0, 0, 0.1941], ["Bi", "3a", 0, 0, 0.7007], ["U", "3a", 0, 0, 0.5085], ["Se", "9b", 0.0037, 0.7033, 0.5972], ["Se", "9b", 0.03, 0.332, 0.0992]], "relaxed_in": "r²SCAN+rVV10", "starting_structure": "a calculated one from the Alexandria database"}, "ground_state": {"method": "r²SCAN+rVV10", "program": "dft", "energy_above_hull_meV_per_atom": 70, "magnetic_order": "ferromagnetic", "kind_of_order_is_decided_in_this_method": false}, "notes_on_the_results": {"notes": ["In 10²¹ V/m², Vzz comes out as +1.22 (asymmetry 0.00) at U. That isn't given as a value, since the f shell may be partly filled, and this calculation can't be relied on for which of its orbitals are filled.", "By Löwdin's projections, Bi1's p orbital along the axis of Vzz holds 0.77 electrons, and the two across it 0.73 each on average; Bi2's p orbital along the axis of Vzz holds 0.73 electrons, and the two across it 0.74 each on average. These counts move charge from anions to cations, so they compare only between sites with like neighbours, and to about 0.03 electron. In our tests an imbalance of under 0.2 electron followed the gradient poorly.", "The remaining notes are on the crystal's structure and ground state.", "The magnetic order is undecided, since the lowest states are too close to rank with confidence. The spins lie 7.2 Å or more apart and hardly couple, so they would be paramagnetic at all but the lowest temperatures."]}, "run_times": {"this_property": ["r²SCAN+rVV10 single point with electric field gradients (10 atoms, 150 k-points, spin-polarised, 800 eV cutoff): 3.0 min on 16 vCPUs (Intel Xeon).", "r²SCAN+rVV10 single point (10 atoms, 150 k-points, spin-polarised): 1.8 min on 16 vCPUs (Intel Xeon).", "Together these used 76 vCPU-minutes."]}}